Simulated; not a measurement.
{"formula": "Rb3PaO4", "space_group": "Cmmm", "property": "band gap", "method": {"name": "HSE06, without phonons or spin–orbit coupling, but for the values that name the coupling", "program": "dft", "known_error": "In our three tests on gaps that end in an empty f level, HSE06 without spin–orbit coupling lay 0 to 1.1 eV above the measured optical gap."}, "notes": ["The change that spin–orbit coupling makes to the gap is from HSE06 made self-consistent with it.", "The remaining notes are on the crystal's structure and ground state.", "Few compounds of Pa have been made, so a missing competing phase is likelier than usual."], "caution": "The crystal's structure or ground state is in some doubt; see the notes after the results.", "structure": {"cell": {"a": 7.66, "b": 11.605, "c": 3.668}, "sites": [["Rb", "2a", 0, 0, 0], ["Rb", "4f", 0.25, 0.25, 0.5], ["Pa", "2b", 0.5, 0, 0], ["O", "4h", 0.3088, 0, 0.5], ["O", "4i", 0, 0.3253, 0]], "relaxed_in": "r²SCAN", "starting_structure": "a calculated one from the Alexandria database"}, "values": {"band_gap_eV": 3.86, "gap_type": "direct", "valence_top_at": "Γ", "conduction_bottom_at": "Γ", "least_direct_gap_eV": 3.86, "band_gap_with_spin_orbit_eV": 3.73, "least_direct_gap_with_spin_orbit_eV": 3.73}, "ground_state": {"method": "r²SCAN", "program": "dft", "energy_above_hull_meV_per_atom": 36, "band_gap_eV": 2.92, "band_gap_with_spin_orbit_eV": 2.8, "magnetic_order": "none"}, "notes_on_the_results": {"notes": ["The remaining notes are on the crystal's structure and ground state.", "The crystal lies 36 meV per atom above another structure of this formula, one built by analogy with a form of Rb₃PuO₄, in space group P2/c."]}, "run_times": {"this_property": ["HSE06 single point with band energies (8 atoms, 54 k-points, bands at 3 k-points): 35 s on 16 vCPUs (Intel Xeon).", "HSE06 single point (8 atoms, 45 k-points): 17 s on 16 vCPUs (Intel Xeon).", "HSE06+SOC single point (8 atoms, 45 k-points): 92 s on 16 vCPUs (Intel Xeon).", "Together these used 38 vCPU-minutes."]}}